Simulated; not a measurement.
{"formula": "Sr4Bi4Mn2Nb4O23", "space_group": "C2/m", "property": "refractive index and optical absorption", "method": {"name": "r²SCAN+U by independent particles, moved to HSE06's gap, without excitons, local fields, phonons or spin–orbit coupling", "program": "dft", "known_error": "We have no test on magnets, and in our tests on 54 other crystals with direct gaps over 1.2 eV, it missed the refractive index measured below the gap by 3% on average."}, "notes": ["In a magnet one shift for all transitions is crude, and those within an ion's own shell, which colour many such crystals, are missing. If p, d or f levels of Bi form a band edge, spin–orbit coupling mixes them, which can brighten a weak or forbidden transition, though not one that parity forbids, and can shrink the spread between polarisations.", "The onsets share the error of HSE06's gap. In our tests on 44 magnetic insulators of 3d metals, HSE06 missed the measured gap, mostly an edge of absorption, by 0.7 eV on average, and was usually too wide.", "The remaining notes are on the crystal's structure and ground state.", "In our tests on oxides, the gap in r²SCAN with a U missed measured ones by 0.5 eV on average, and was about as often too wide as too narrow.", "r²SCAN+U can choose the wrong magnetic order, or give one to a crystal that really has none."], "caution": "The crystal's structure or ground state is in some doubt; see the notes after the results.", "structure": {"cell": {"a": 5.54, "b": 32.309, "c": 5.536, "beta": 90.18}, "sites": [["Sr", "8j", 0.242, 0.0573, 0.7572], ["Bi", "8j", 0.2131, 0.2115, 0.7553], ["Mn", "4i", 0.2497, 0, 0.2478], ["Nb", "8j", 0.2514, 0.3766, 0.7495], ["O", "2a", 0, 0, 0], ["O", "2b", 0, 0.5, 0], ["O", "2c", 0, 0, 0.5], ["O", "4g", 0, 0.1077, 0], ["O", "4g", 0, 0.2515, 0], ["O", "4g", 0, 0.3809, 0], ["O", "4h", 0, 0.1147, 0.5], ["O", "4h", 0, 0.2499, 0.5], ["O", "4h", 0, 0.3714, 0.5], ["O", "8j", 0.2066, 0.4417, 0.7131], ["O", "8j", 0.1795, 0.1797, 0.2156]], "relaxed_in": "r²SCAN+U (U = 1.7 eV on Mn)", "starting_structure": "a calculated one from the Materials Project"}, "values": {"refractive_index_at_long_wavelengths": 2.28, "electronic_permittivity": 5.18, "refractive_index_at_589_nm": 2.37, "refractive_index_at_589_nm_by_polarisation": {"at 29° from c": 2.36, "along b": 2.36, "at 29° from a": 2.39}, "birefringence_at_long_wavelengths": 0.026, "birefringence_at_589_nm": 0.034, "abbe_number": null, "onset_of_direct_absorption_at_1_per_μm_eV": 2.83, "onset_above_band_gap_eV": 0.69, "onset_of_direct_absorption_at_10_per_μm_eV": 4.06, "direct_absorption_at_589_nm_per_μm": 0, "efficiency_of_an_ideal_solar_cell_0.5_μm_thick_by_direct_absorption_percent": 4.3}, "ground_state": {"method": "r²SCAN+U", "program": "dft", "energy_above_hull_meV_per_atom": 35, "magnetic_order": "antiferromagnetic"}, "notes_on_the_results": {"notes": ["Every transition is moved up by 0.92 eV, which makes the least direct gap 2.37 eV, as in HSE06. The band gap in HSE06 is 2.14 eV, and without phonons nothing is absorbed between the two.", "The transition across r²SCAN+U's least direct gap, at Γ, is forbidden or nearly so: its Kane energy 2|p|²/m is under 0.01 eV. The first transition at that point whose mean Kane energy is 1 eV or more lies 1.69 eV higher.", "Direct absorption that is under 1 per μm, but can still matter in a thick piece, begins at the least direct gap of 2.37 eV.", "Some polarisation reaches 1 per μm at 2.79 eV, and at 3.65 eV all of them do, a spread of 0.86 eV. The first polarisation lies at 42° from c and the last at 45° from c, 87° apart. In between, the strongest absorption falls back to 2.0 per μm, at 3.26 eV.", "Up to 9 eV, the mean ε₂, smoothed by 0.1 eV, has a peak of 8.1 at 6.0 eV.", "The mean index rises by 0.0826 from 656 to 486 nm, for an Abbe number of 16.6, which doesn't count, since the crystal absorbs at or near those wavelengths.", "Sunlight (AM1.5G) offers 11.6 mA/cm² above the band gap of 2.14 eV, of which a film 500 nm thick on a mirror, with no reflection at its front, absorbs 2.6 by direct transitions. With only the radiative loss of a perfect absorber with that gap, a film's efficiency would be 4.3%.", "The remaining notes are on the crystal's structure and ground state.", "The crystal's relaxation moved far from the starting structure."]}, "run_times": {"this_property": ["HSE06 single point with band energies (37 atoms, 20 k-points, bands at 4 k-points, spin-polarised): 82 s on 32 vCPUs (AMD EPYC).", "r²SCAN+U single point with independent-particle optics (37 atoms, 96 k-points, 318 bands, k·p interpolation between the k-points, spin-polarised): 5.5 min on 16 vCPUs (AMD EPYC).", "r²SCAN+U single point with independent-particle optics (37 atoms, 96 k-points, 1 k-point for the optics, 97 empty bands, spin-polarised): 5.1 min on 16 vCPUs (AMD EPYC).", "Together these used 3.5 vCPU-hours."]}}